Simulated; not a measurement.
{"conductor": "RuAl (CsCl type)", "grain_boundary": "asymmetric 52.2° boundary (3 -4 0)/(2 -11 10) (Σ75)", "guest": "C", "series": ["One C atom in each repeat of the asymmetric 52.2° boundary (3 -4 0)/(2 -11 10) (Σ75) of RuAl (CsCl type)"], "method_of_the_energies": "Plane-wave PAW DFT in our DFT code, at 0 K, without vibrations or spin–orbit coupling. The periodic cell has 312 atoms, and two boundaries about 16 Å apart, which an inversion makes alike. r²SCAN relaxed its atoms (to 0.015 eV/Å, on a coarser mesh, and without the program's test for saddles) and its third vector. The energies are single points on a mesh of 16 k-points in the whole zone, in a single layer along the normal, with a Gaussian smearing of 0.15 eV extrapolated to none, and with the search for lower electronic states on. Those in PBEsol and RPBE are on r²SCAN's structures, scaled evenly to each method's own bulk volume. The plane waves fade out smoothly around 540 eV in r²SCAN, 510 eV in PBEsol and 510 eV in RPBE. The segregation energy is the cost of moving the guest to the boundary from the perfect crystal, so a negative one favours the boundary. In the perfect crystal the guest is taken as an added atom, and has the lowest of 2 forms that r²SCAN relaxed, in holes that a learned potential proposed. That cell is fixed, and has 144 sites and 70 k-points. Any of the host's formula units that are gained or lost count at the bulk's energy. The clean boundary has the same cutoffs and k-points.", "method_of_the_resistance": "Landauer transmission at zero bias between two semi-infinite perfect crystals, from plane-wave PAW DFT in our DFT code, in r²SCAN, PBEsol and LAK (the meta-GGA of Lebeda, Aschebrock and Kümmel), all on one structure. The junction's potential comes from a slab of 459 atoms, with about 15 Å or more of each crystal, k-points that span 38 Å or more, a Gaussian smearing of 0.1 eV and no search for lower electronic states. Each crystal's potential comes from a bulk run of its own. The plane waves fade out smoothly around 540 eV in r²SCAN, 510 eV in PBEsol and 570 eV in LAK. The conductance per area, G, is averaged over the electrons' energies at 300 K, with the atoms at rest, and is summed over 50 inequivalent k-points in r²SCAN, on a fixed mesh of 12×8. With G₁ and G₂ the perfect crystals' ballistic conductances, the specific resistance is 1/G − (1/G₁ + 1/G₂)/2, a formula that takes the arriving electrons' directions to be randomised. 1 fΩ m² is 10⁻¹⁵ Ω m². The junction is one boundary of the periodic cell, cut midway to the next on each side, and not relaxed again. The program's second, refined self-consistent run was left out.", "structure_found_by": "The clean boundary is the lowest that r²SCAN relaxed after a search on learned potentials. The learned potential PET-MAD relaxed one C atom in each of 222 of the boundary's holes, which gave 125 unlike sites that lie within 4 Å of its plane and beside a disturbed atom. This series takes that potential's three lowest, and others spread evenly over its ranks. This one was number 3 from the lowest, and r²SCAN relaxed it, with no annealing. The guests repeat with the cell.", "tests": "For three lone O and C atoms at such boundaries in Ru and Cu, finer meshes at the boundary changed the segregation energy by at most 0.025 eV (2.5%). A finer sum over k-points, with 15 Å of each crystal in place of 11, changed the added resistance by at most 3% of itself. Thicker grains weren't tested with a guest. Without one, grains about 1.7 times as thick changed the resistance by 7% in MoSi2, by 4% in Cu and by under 2% in seven other conductors. On 15 ordered grain boundaries in 11 conductors, 25 Å of each crystal in the slab changed the resistance by at most 0.5%. As a second code, SIESTA with TBtrans repeated 21 of our smaller general boundaries and faults in PBEsol, on the same structures and by the same formula. Of those, 9 had guests, and all were drawn at random. Our DFT code's whole resistance differed from SIESTA's by a median 0.9%, and by at most 19%.", "lab_check": "We found no usable measurement of what a known amount of an impurity adds to a boundary's resistance. On elemental metals' clean boundaries this method missed its lab check, as in earlier studies, since real polycrystals resisted up to several times as much. These energies haven't been compared with measurements.", "geometry": {"chosen": "At random, from the boundaries with unlike planes on the two sides that fit a small periodic cell, are turned by over 15° and lie over 10° from a symmetric one, leaving out those near Σ3 to Σ11. It stands for a general boundary, but isn't a draw from a real film's.", "lower grain": {"plane": "(3 -4 0)", "along_x": "[0 0 -1]"}, "upper grain": {"plane": "(2 -11 10)", "along_x": "[-1 -2 -2]"}, "disorientation_deg": 52.2, "that_smallest_equivalent_rotation's_axis_from_the_boundary's_normal_deg": 90, "sigma": 75, "largest_strain_of_either_grain_in_the_plane_percent": 0.0, "r²SCAN_lattice_constants_A": [2.983, 2.983, 2.983]}, "guests_per_nm2": 0.75, "segregation_energy_eV": {"r²SCAN": -1.48, "PBEsol": -1.44, "RPBE": -1.37}, "resistance": {"r²SCAN": {"specific_resistance_fOhm_m2": 1.45, "conductance_per_fOhm_m2": 0.4586, "perfect_crystal's_ballistic_conductance_per_fOhm_m2": {"lower grain": 1.36, "upper grain": 1.36}, "percent_of_channels_reflected": {"lower grain": 66.2, "upper grain": 66.3}, "percent_that_must_reflect_for_want_of_a_channel_at_the_same_wavevector_of_this_cell": {"lower grain": 4.0, "upper grain": 4.0}, "change_in_the_resistance_on_every_other_k_point_percent": -0.4}, "PBEsol": {"specific_resistance_fOhm_m2": 1.38, "conductance_per_fOhm_m2": 0.4733, "perfect_crystal's_ballistic_conductance_per_fOhm_m2": {"lower grain": 1.36, "upper grain": 1.37}, "percent_of_channels_reflected": {"lower grain": 65.2, "upper grain": 65.4}, "percent_that_must_reflect_for_want_of_a_channel_at_the_same_wavevector_of_this_cell": {"lower grain": 4.0, "upper grain": 4.0}, "change_in_the_resistance_on_every_other_k_point_percent": -0.4}, "LAK": {"specific_resistance_fOhm_m2": 1.52, "conductance_per_fOhm_m2": 0.4425, "perfect_crystal's_ballistic_conductance_per_fOhm_m2": {"lower grain": 1.35, "upper grain": 1.36}, "percent_of_channels_reflected": {"lower grain": 67.3, "upper grain": 67.5}, "percent_that_must_reflect_for_want_of_a_channel_at_the_same_wavevector_of_this_cell": {"lower grain": 4.0, "upper grain": 4.0}, "change_in_the_resistance_on_every_other_k_point_percent": 0.3}}, "its_range_across_methods_as_percent_of_their_mean": 9.9, "resistivity_that_one_such_boundary_across_a_line_every_10_nm_would_add_uOhm_cm": {"r²SCAN": 14.5, "PBEsol": 13.8, "LAK": 15.2}, "the_clean_boundary": {"r²SCAN_energy_J_m2": 1.7, "specific_resistance_fOhm_m2": {"r²SCAN": 1.34, "PBEsol": 1.28, "LAK": 1.41}}, "added_resistance": {"fOhm_m2": {"r²SCAN": 0.105, "PBEsol": 0.101, "LAK": 0.109}, "as_percent_of_the_clean": {"r²SCAN": 7.8, "PBEsol": 7.9, "LAK": 7.7}, "agreement": "Every method has the resistance rise.", "fOhm_m2_on_every_other_k_point": {"r²SCAN": 0.108, "PBEsol": 0.102, "LAK": 0.114}}, "the_boundary": {"about": "In r²SCAN, against the perfect crystal with as many atoms. An atom is disturbed if its dozen or so nearest neighbours lie, as a root mean square, over 0.26 Å from their places on either side, where one of the wrong element counts as missing. Those counts, the distances and the holes are of the host's atoms alone. A guest's neighbours reach to 1.25 times its shortest bond to another element, allowing for the atoms' sizes.", "guests": [{"height_over_the_boundary's_plane_A": 0.5, "neighbours_A": [["Ru", 1.94], ["Ru", 1.97], ["Ru", 1.99], ["Ru", 2.06], ["Al", 2.07], ["Al", 2.15]], "Voronoi_volume_A3": 8.7, "Bader_charge_e": -1.41}], "the_guest_in_the_bulk": {"sort": "an added atom", "neighbours_A": [["Al", 1.93], ["Al", 1.93], ["Ru", 2.02], ["Ru", 2.02], ["Ru", 2.02], ["Ru", 2.02]], "Voronoi_volume_A3": 7.9, "Bader_charge_e": -1.61}, "farthest_that_a_host_atom_moved_A": 0.19, "with_the_guests": {"repeat's_area_A2": 133.5, "excess_volume_A3_per_A2": 0.42, "disturbed_atoms_per_nm2": 36.0, "thickness_of_their_layer_A": 5.2, "change_in_pairs_within_2.78_A_per_nm2": {"Al–Al": 5.2, "Al–Ru": -33.7, "Ru–Ru": 9.0}, "shortest_distances_A": {"Al–Al": {"here": 2.49, "in_the_bulk": 2.98}, "Al–Ru": {"here": 2.4, "in_the_bulk": 2.58}, "Ru–Ru": {"here": 2.36, "in_the_bulk": 2.98}}, "roomiest_hole's_distance_to_its_atoms_A": {"here": 2.24, "in_the_bulk": 1.67}}, "clean": {"repeat's_area_A2": 133.5, "excess_volume_A3_per_A2": 0.36, "disturbed_atoms_per_nm2": 35.2, "thickness_of_their_layer_A": 5.2, "change_in_pairs_within_2.78_A_per_nm2": {"Al–Al": 6.7, "Al–Ru": -33.0, "Ru–Ru": 10.5}, "shortest_distances_A": {"Al–Al": {"here": 2.46, "in_the_bulk": 2.98}, "Al–Ru": {"here": 2.38, "in_the_bulk": 2.58}, "Ru–Ru": {"here": 2.37, "in_the_bulk": 2.98}}, "roomiest_hole's_distance_to_its_atoms_A": {"here": 2.21, "in_the_bulk": 1.67}}}, "structure": {"repeat_in_the_plane_A": [[8.9491, 0.0, 0.0], [-2.983, 14.9152, 0.0]], "lower_crystal": {"fills_the_heights_below_A": -0.149, "vectors_A": [[-2.983, 0.0, 0.0], [0.0, -14.9152, 0.0], [0.0, -4.1763, 0.5966]], "atoms_A": [["Ru", 4.475, 7.458, 0.0], ["Al", 2.983, 9.546, -0.298]]}, "atoms_between_A": [["Ru", 4.476, 7.454, -0.005], ["Ru", -1.492, 7.458, 0.0], ["Ru", 1.49, 7.461, 0.005], ["Al", 2.979, 5.363, 0.259], ["Al", 5.97, 5.361, 0.263], ["Al", -0.001, 5.366, 0.274], ["Ru", 1.484, 3.277, 0.605], ["Ru", 4.469, 3.282, 0.609], ["Ru", 7.462, 3.281, 0.612], ["Al", -0.014, 1.192, 0.908], ["Al", 5.971, 1.2, 0.919], ["Al", 2.977, 1.199, 0.92], ["Ru", 1.489, 14.022, 1.175], ["Ru", 4.467, 14.018, 1.184], ["Ru", -1.493, 14.021, 1.185], ["Al", -0.006, 11.927, 1.457], ["Al", 2.991, 11.931, 1.484], ["Al", 5.963, 11.936, 1.489], ["Ru", -1.496, 9.845, 1.817], ["Ru", 1.497, 9.849, 1.818], ["Ru", 4.488, 9.849, 1.819], ["Al", 3.009, 7.754, 2.08], ["Al", 0.0, 7.754, 2.085], ["Al", 5.969, 7.749, 2.085], ["Ru", 1.506, 5.66, 2.344], ["Ru", 4.48, 5.644, 2.344], ["Ru", 7.455, 5.654, 2.354], ["Al", 2.963, 3.567, 2.704], ["Al", 5.973, 3.572, 2.712], ["Al", -0.005, 3.581, 2.72], ["Ru", 1.456, 1.491, 3.003], ["Ru", 4.474, 1.5, 3.008], ["Ru", 7.445, 1.493, 3.034], ["Al", 5.934, 14.312, 3.264], ["Al", 0.001, 14.333, 3.266], ["Al", 2.963, 14.319, 3.275], ["Ru", 1.466, 12.226, 3.539], ["Ru", -1.479, 12.233, 3.556], ["Ru", 4.471, 12.232, 3.586], ["Al", -0.014, 10.148, 3.922], ["Al", 3.022, 10.16, 3.926], ["Al", 5.979, 10.159, 3.946], ["Ru", 1.528, 8.076, 4.14], ["Ru", -1.484, 8.059, 4.165], ["Ru", 4.506, 8.06, 4.184], ["Al", 0.025, 5.959, 4.364], ["Al", 3.03, 5.954, 4.397], ["Al", 5.956, 5.947, 4.405], ["Ru", 4.455, 3.857, 4.794], ["Ru", 1.48, 3.888, 4.825], ["Ru", 7.45, 3.877, 4.838], ["Al", 2.932, 1.81, 5.066], ["Al", 5.94, 1.819, 5.153], ["Al", -0.034, 1.826, 5.163], ["Ru", -1.537, 14.635, 5.319], ["Ru", 1.457, 14.655, 5.377], ["Ru", 4.431, 14.619, 5.392], ["Al", 2.864, 12.537, 5.565], ["Al", 6.047, 12.525, 5.6], ["Al", 0.005, 12.527, 5.635], ["Ru", 1.513, 10.444, 5.991], ["Ru", -1.48, 10.456, 6.078], ["Ru", 4.525, 10.488, 6.11], ["Al", 0.045, 8.38, 6.186], ["Al", 3.056, 8.382, 6.232], ["Al", 6.027, 8.364, 6.283], ["Ru", 7.523, 6.216, 6.425], ["Ru", 1.54, 6.27, 6.427], ["Ru", 4.537, 6.228, 6.535], ["Al", 5.891, 4.133, 6.877], ["Al", 2.955, 4.202, 6.911], ["Al", 0.029, 4.143, 6.968], ["Al", 2.862, 0.025, 7.269], ["Ru", 4.297, 2.152, 7.324], ["Al", 8.891, 0.045, 7.325], ["Ru", 1.467, 2.122, 7.342], ["Al", 5.888, 0.137, 7.398], ["Ru", 7.395, 2.197, 7.447], ["Ru", 4.415, 12.781, 7.561], ["Ru", -1.489, 12.886, 7.803], ["Ru", 1.466, 12.885, 7.849], ["Al", 0.073, 10.751, 8.058], ["Al", 2.941, 10.802, 8.068], ["Al", 0.123, 6.545, 8.341], ["Al", 6.067, 10.704, 8.347], ["Al", 3.028, 6.508, 8.376], ["Ru", 1.609, 8.65, 8.377], ["Al", 6.144, 6.466, 8.391], ["Ru", -1.301, 8.588, 8.4], ["Ru", 4.581, 8.599, 8.509], ["Ru", 1.183, 0.391, 9.505], ["Ru", 5.688, 13.215, 9.543], ["Ru", 3.235, 13.842, 9.553], ["C", 3.073, 9.275, 9.575], ["Ru", 5.227, 1.676, 9.593], ["Ru", 0.183, 3.197, 9.632], ["Al", 2.73, 2.595, 9.637], ["Al", 0.676, 14.54, 9.642], ["Ru", 4.255, 4.717, 9.661], ["Al", 7.667, 1.078, 9.739], ["Al", 6.674, 3.759, 9.845], ["Al", 1.516, 5.289, 10.33], ["Ru", -1.141, 6.032, 10.33], ["Ru", 2.922, 7.491, 10.589], ["Al", 0.361, 8.113, 10.638], ["Ru", 6.856, 8.945, 10.707], ["Al", 5.356, 6.857, 10.718], ["Ru", 1.959, 10.242, 10.839], ["Al", 4.517, 9.564, 11.035], ["Al", -0.493, 10.887, 11.119], ["Ru", 6.063, 11.575, 11.201], ["Ru", 1.189, 12.823, 11.293], ["Al", 3.632, 12.257, 11.403], ["Al", -1.278, 13.654, 11.472], ["Ru", 3.113, 0.88, 11.665], ["Ru", 5.143, 14.413, 11.67], ["Al", 5.59, 0.165, 11.726], ["Al", 0.634, 1.632, 11.765], ["Al", 4.61, 2.955, 11.852], ["Ru", 7.083, 2.252, 11.911], ["Ru", 2.14, 3.631, 12.003], ["Al", -0.378, 4.311, 12.161], ["Ru", 6.045, 5.005, 12.283], ["Al", 3.544, 5.704, 12.41], ["Ru", 1.019, 6.45, 12.511], ["Al", 7.455, 7.168, 12.649], ["Ru", 4.954, 7.85, 12.867], ["Al", 2.471, 8.561, 12.89], ["Ru", 0.012, 9.214, 12.926], ["Al", 6.51, 9.896, 13.18], ["Ru", 4.016, 10.612, 13.208], ["Al", 1.531, 11.287, 13.323], ["Ru", -0.939, 12.009, 13.364], ["Al", 5.538, 12.683, 13.548], ["Ru", 3.061, 13.399, 13.579], ["Al", 0.594, 14.08, 13.585], ["Ru", -1.904, 14.797, 13.706], ["Al", 7.518, 0.599, 13.901], ["Ru", 5.042, 1.291, 13.903], ["Al", 2.568, 1.96, 13.966], ["Ru", 0.099, 2.657, 14.078], ["Al", 6.559, 3.349, 14.204], ["Ru", 4.063, 4.026, 14.245], ["Al", 1.571, 4.735, 14.353], ["Ru", -0.927, 5.438, 14.489], ["Al", 5.537, 6.101, 14.621], ["Ru", 3.03, 6.834, 14.718], ["Al", 0.535, 7.542, 14.833], ["Ru", 7.002, 8.212, 14.984], ["Al", 4.508, 8.95, 15.138], ["Ru", 2.022, 9.614, 15.168], ["Al", -0.457, 10.307, 15.272], ["Ru", 6.012, 11.011, 15.411], ["Al", 3.523, 11.704, 15.482], ["Ru", 1.038, 12.399, 15.54], ["Al", -1.443, 13.099, 15.649], ["Ru", 5.025, 13.797, 15.78], ["Al", 2.545, 14.487, 15.83]], "upper_crystal": {"fills_the_heights_above_A": 15.879, "vectors_A": [[-8.9491, 0.0, 0.0], [2.983, -14.9152, 0.0], [3.9774, 1.3921, 0.1989]], "atoms_A": [["Ru", 8.013, -1.124, 15.73], ["Al", 5.528, -0.428, 15.83]]}}, "run_times": ["relaxations of the guest in the boundary's holes, on the learned potential PET-MAD (312 atoms): 1,331 s on 32 vCPUs (AMD EPYC).", "r²SCAN relaxation of the boundary with its guest, in our DFT code (312 atoms): 20 s on one H100.", "r²SCAN single points of the grains' perfect crystals, in our DFT code, 2 runs (2 atoms): 7 to 11 s each on one H200.", "r²SCAN relaxation of the clean boundary, in our DFT code (310 atoms): 16 s on one H200.", "relaxations of the guest in the perfect crystal's holes, on the learned potential PET-MAD (145 atoms): 98 s on 32 vCPUs (AMD EPYC).", "r²SCAN relaxation of the guest in the perfect crystal, in our DFT code, 2 runs (145 atoms): 13 to 14 s each on one H200.", "r²SCAN single point of the perfect supercell, in our DFT code, 2 runs (144 atoms): 10 to 57 s each on one H200.", "r²SCAN single point of the guest in the perfect crystal, in our DFT code (145 atoms): 65 s on one H200.", "PBEsol relaxation of the bulk, in our DFT code (2 atoms): 6 s on 16 vCPUs (AMD EPYC).", "PBEsol single point of the guest in the perfect crystal, in our DFT code (145 atoms): 35 s on one H200.", "PBEsol single point of the perfect supercell, in our DFT code (144 atoms): 30 s on one H200.", "RPBE relaxation of the bulk, in our DFT code (2 atoms): 6 s on 16 vCPUs (AMD EPYC).", "RPBE single point of the guest in the perfect crystal, in our DFT code (145 atoms): 37 s on one H200.", "RPBE single point of the perfect supercell, in our DFT code (144 atoms): 30 s on one H200.", "r²SCAN single point of the bicrystal with its guests, in our DFT code (312 atoms): 174 s on one H100.", "PBEsol single point of the bicrystal with its guests, in our DFT code (312 atoms): 67 s on one H100.", "PBEsol single points of the grains' perfect crystals, in our DFT code (2 atoms): 10 s on one H200.", "RPBE single point of the bicrystal with its guests, in our DFT code (312 atoms): 74 s on one H100.", "RPBE single points of the grains' perfect crystals, in our DFT code (2 atoms): 10 s on one H200.", "r²SCAN single point of the bicrystal, in our DFT code (310 atoms): 264 s on one H100.", "PBEsol single point of the bicrystal, in our DFT code (310 atoms): 63 s on one H200.", "RPBE single point of the bicrystal, in our DFT code (310 atoms): 69 s on one H200.", "r²SCAN transmission in our DFT code (459 atoms): 808 s on one H100.", "PBEsol transmission in our DFT code (459 atoms): 735 s on one H100.", "LAK transmission in our DFT code (459 atoms): 894 s on one H100.", "r²SCAN transmission in our DFT code (458 atoms): 410 s on one H200.", "PBEsol transmission in our DFT code (458 atoms): 364 s on one H200.", "LAK transmission in our DFT code (458 atoms): 441 s on one H200.", "r²SCAN relaxation of the boundary with its guests taken out again, in our DFT code (310 atoms): 32 s on one H100."]}